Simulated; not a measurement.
{"formula": "LaInS3", "space_group": "Pnma", "property": "point defect", "of": {"defect": "F on S's site", "site": ["S", "4c", 0.3491, 0.25, 0.5118]}, "method": {"name": "HSE06 supercell at one k-point, with the atoms held where r²SCAN left them after a search in PBEsol, and corrected for its size", "program": "VASP 6.6.1, with our DFT code for the band gap and the permittivities, and pydefect 0.10.1 for the correction"}, "notes": ["Only the nearest neighbours are listed, so longer bonds may be left out.", "A shallow level's depth isn't the hybrid's own, since the model takes its mass and permittivity from the study in r²SCAN.", "The remaining notes are on the crystal's structure and ground state.", "The gap in r²SCAN is typically 20 to 30% too narrow, by our tests."], "caution": "Some of these results are doubtful; see the notes after them.", "structure": {"cell": {"a": 8.061, "b": 4.034, "c": 13.656}, "sites": [["La", "4c", 0.0942, 0.25, 0.1692], ["In", "4c", 0.3387, 0.25, 0.9414], ["S", "4c", 0.1824, 0.25, 0.783], ["S", "4c", 0.3491, 0.25, 0.5118], ["S", "4c", 0.4756, 0.25, 0.1151]], "relaxed_in": "r²SCAN", "starting_structure": "a calculated one from the Open Quantum Materials Database"}, "values": {"host_band_gap_eV": 1.79, "stable_charges": [1, 0], "transition_levels": [{"charges": "+1/0", "above_valence_band_eV": 1.78, "below_conduction_band_eV": 0.01, "kind": "shallow donor"}]}, "ground_state": {"method": "r²SCAN", "program": "our DFT code", "energy_above_hull_meV_per_atom": 20, "magnetic_order": "none"}, "notes_on_the_results": {"notes": ["Charges from +1 to −1 were calculated, in a supercell of 80 atoms whose images lie 11.4 Å apart. There, at one mean-value k-point, away from Γ, VASP relaxed 13 defect structures with PBEsol, and then, with r²SCAN, the best at each charge that the defect held. A relaxation stops, often at its first step in the second functional, once it is predicted to gain under 4 meV more in the first or 8 meV in the second, and that gain is counted. One that runs out of steps may have up to 50 meV left. The size correction (after Kumagai and Oba) uses a static permittivity of 24 to 25 by axis. Of three sites it is on the one that is lowest at a charge of +1, by 0.69 and 0.78 eV in PBEsol. Its other charges were started only there, and on another site its levels may differ.", "VASP then ran HSE06 on three of the defect's structures and on the perfect cell, with the atoms held. Those are the states that were stable in r²SCAN or might become so, and the hybrid hasn't tested any other charge. The valence-band top is the perfect cell's highest level, moved by r²SCAN's step from its k-point to the true top, and the gap of 1.8 eV is HSE06's by our DFT code.", "As the Fermi level rises through the gap, the defect's charge goes from +1 to 0. (+1/0) is shallow: no deeper state of its electron was found, and a hydrogen-like model with a calculated band mass of 0.57 free-electron masses binds it by roughly 0.013 eV. No negative state was found to be stable in the gap (though the crossing (+1/−1) lies only 0.14 eV inside the conduction band).", "Counting from the valence-band top, the study from r²SCAN's energies, in the same gap, has (+1/0) shallow, about 0.013 eV from the conduction-band bottom by a hydrogen-like model.", "At a charge of +1, it has 2 La at 2.33 Å and 2 S at 3.26 Å, where S had 2 In at 2.70 Å, 3 La at 2.98 to 3.17 Å and 2 S at 3.18 Å (of which 1 La is now 4.20 Å away and 2 In are now 3.48 Å away), and lies 1.0 Å off the site.", "Much of the conduction-band bottom lies on La, whose 4f levels r²SCAN misplaces, so the defect's levels are less sure than usual."], "on_the_method": {"known_error": "Twenty donors' levels were 0.13 eV from measured ones on average, but the eight deeper than 0.1 eV were 0.3 off and the worst 1.2."}}, "run_times": {"this_property": ["Our DFT code, r²SCAN single point (20 atoms, 24 k-points): 8 s on 4 vCPUs (AMD EPYC 9R45).", "Our DFT code, HSE06 single point with band energies (20 atoms, 32 k-points, bands at 2 k-points): 3.7 min on 32 vCPUs (Intel Xeon).", "Our DFT code, r²SCAN single point with band energies (20 atoms, 48 k-points, bands at 4 k-points): 32 s on 4 vCPUs (Intel Xeon Platinum 8488C).", "Our DFT code, r²SCAN DFPT Γ-point phonons, permittivity and Born charges with their ground state (20 atoms, 36 k-points, further k-points of its own for the field's response): 98 s on 16 vCPUs (AMD EPYC).", "pydefect, finite-size charge corrections, 18 runs: 2 to 6 s each on 4 vCPUs, summing to 49 s.", "Its runs, timed or not, include those on the perfect crystal, and the semilocal search for the defect's structures."]}}